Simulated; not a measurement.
{"formula": "C5H4N4O", "space_group": "C2/c", "property": "electric field gradients and quadrupole couplings", "method": {"name": "r²SCAN+rVV10", "program": "dft", "known_error": "In our tests on 74 crystals, 83 quadrupole couplings of various elements lay typically 10% from the measured ones, and within 25% four times in five, though small ones can be far off."}, "notes": ["The gradients are for atoms at rest. Vzz is the tensor's principal value of largest size. A coupling is the size of eQVzz/h, for the isotope's tabulated quadrupole moment Q (Stone, IAEA, INDC(NDS)-0833, 2021). A site's number counts its element's sites in the structure's order.", "Our tests had no ²H, and no ¹⁴N in a molecule. Where water or a CH₃, NH₃ or NH₄ group turns, a measured coupling is an average, and can be far smaller.", "The remaining notes are on the crystal's structure and ground state.", "In a crystal of molecules, the gap in r²SCAN+rVV10 was typically 35 to 45% narrower than by G₀W₀ in our tests."], "caution": "Some of these results are doubtful; see the notes after them.", "values": {"sites": {"C1": {"Vzz_1e21_V_per_m2": -1.97, "asymmetry": 0.29}, "C2": {"Vzz_1e21_V_per_m2": 3.42, "asymmetry": 0.81}, "C3": {"Vzz_1e21_V_per_m2": -1.76, "asymmetry": 0.62}, "C4": {"Vzz_1e21_V_per_m2": 2.63, "asymmetry": 0.21}, "C5": {"Vzz_1e21_V_per_m2": 3.99, "asymmetry": 0.21}, "H1": {"Vzz_1e21_V_per_m2": 1.36, "asymmetry": 0.38, "isotope": "2H", "quadrupole_coupling_size_MHz": 0.094, "highest_NQR_line_MHz": 0.079}, "H2": {"Vzz_1e21_V_per_m2": 2.77, "asymmetry": 0.08, "isotope": "2H", "quadrupole_coupling_size_MHz": 0.191, "highest_NQR_line_MHz": 0.147}, "H3": {"Vzz_1e21_V_per_m2": 2.85, "asymmetry": 0.06, "isotope": "2H", "quadrupole_coupling_size_MHz": 0.197, "highest_NQR_line_MHz": 0.151}, "H4": {"Vzz_1e21_V_per_m2": 2.68, "asymmetry": 0.04, "isotope": "2H", "quadrupole_coupling_size_MHz": 0.186, "highest_NQR_line_MHz": 0.141}, "O": {"Vzz_1e21_V_per_m2": 25.8, "asymmetry": 0.57, "isotope": "17O", "quadrupole_coupling_size_MHz": 16.0, "highest_NQR_line_MHz": 4.54}, "N1": {"Vzz_1e21_V_per_m2": -6.58, "asymmetry": 0.21, "Vzz_axis": "at 55° to its shortest bond (to C)", "isotope": "14N", "quadrupole_coupling_size_MHz": 3.25, "highest_NQR_line_MHz": 2.61}, "N2": {"Vzz_1e21_V_per_m2": -9.19, "asymmetry": 0.58, "Vzz_axis": "at 87° to its shortest bond (to N)", "isotope": "14N", "quadrupole_coupling_size_MHz": 4.54, "highest_NQR_line_MHz": 4.07}, "N3": {"Vzz_1e21_V_per_m2": -9.21, "asymmetry": 0.64, "Vzz_axis": "at 47° to its shortest bond (to N)", "isotope": "14N", "quadrupole_coupling_size_MHz": 4.55, "highest_NQR_line_MHz": 4.15}, "N4": {"Vzz_1e21_V_per_m2": -8.41, "asymmetry": 0.47, "Vzz_axis": "at 66° to its shortest bond (to N)", "isotope": "14N", "quadrupole_coupling_size_MHz": 4.16, "highest_NQR_line_MHz": 3.61}}}, "structure": {"cell": {"a": 21.619, "b": 3.861, "c": 14.089, "beta": 114.12}, "sites": [["C", "8f", 0.104, 0.2247, 0.3297], ["C", "8f", 0.1122, 0.355, 0.1803], ["C", "8f", 0.1633, 0.4045, 0.3911], ["C", "8f", 0.173, 0.464, 0.7346], ["C", "8f", 0.1999, 0.4329, 0.8418], ["H", "8f", 0.0129, 0.0015, 0.6615], ["H", "8f", 0.0916, 0.3357, 0.0964], ["H", "8f", 0.1976, 0.3452, 0.6895], ["H", "8f", 0.2461, 0.2898, 0.8852], ["O", "8f", 0.0321, 0.1348, 0.8837], ["N", "8f", 0.0769, 0.1977, 0.2264], ["N", "8f", 0.0827, 0.0912, 0.4], ["N", "8f", 0.1245, 0.1808, 0.4968], ["N", "8f", 0.1735, 0.371, 0.4931]], "relaxed_in": "r²SCAN+rVV10", "starting_structure": "a measured one from the Crystallography Open Database"}, "ground_state": {"method": "r²SCAN+rVV10", "program": "dft", "energy_above_hull_meV_per_atom": 406, "magnetic_order": "none"}, "notes_on_the_results": {"notes": ["By Löwdin's projections, N2's p orbital along the axis of Vzz holds 1.46 electrons, and the two across it 1.05 each on average; N3's p orbital along the axis of Vzz holds 1.47 electrons, and the two across it 1.05 each on average; N4's p orbital along the axis of Vzz holds 1.53 electrons, and the two across it 1.11 each on average. These counts move charge from anions to cations, so they compare only between sites with like neighbours, and to about 0.03 electron. In our tests such counts followed large changes of a gradient, but not always those of about 10%.", "Where the asymmetry is near 1, Vzz's sign and axis say little.", "The remaining notes are on the crystal's structure and ground state.", "Another structure of this formula, a measured one (COD 2214388) in space group P2_1/c, made of separate C₅H₄ON₄ molecules whose atoms are bonded differently, lies 272 meV per atom below the crystal."]}, "run_times": {"this_property": ["r²SCAN+rVV10 single point with electric field gradients (56 atoms, 90 k-points): 36 s on 16 vCPUs (Intel Xeon).", "r²SCAN+rVV10 single point (56 atoms, 90 k-points): 33 s on 16 vCPUs (Intel Xeon).", "Together these used 18 vCPU-minutes."]}}